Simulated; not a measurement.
{"formula": "Cr2Te2Se", "space_group": "R-3m", "property": "band gap", "method": {"name": "HSE06, without phonons or spin–orbit coupling, but for the values that name the coupling", "program": "dft", "known_error": "In our tests on 44 magnetic insulators of 3d metals, HSE06 missed the measured gap, mostly an edge of absorption, by 0.7 eV on average, and was usually too wide."}, "notes": ["HSE06's band edges were sought on its k-mesh, at points where the ground state's bands lie at or near their edges, and where its own levels pointed to a narrower gap. So a place that symmetry doesn't fix is usually taken from those bands, and is only rough.", "HSE06 can open a false gap in a magnetic chalcogenide, pnictide or intermetallic compound of V, Cr, Fe, Co or Ni that is really a metal, or make a real gap far too wide: in one of our tests three times the measured one.", "That is with the moments along c, and is only an estimate, since a magnet's band edges may be other states in the two methods.", "Coordinates of k are in the reciprocal axes of the conventional cell.", "The remaining notes are on the crystal's structure and ground state.", "r²SCAN+rVV10 can choose the wrong magnetic order, or give one to a crystal that really has none."], "values": {"band_gap_eV": 0.73, "gap_type": "indirect", "valence_top_at": "near k = (0.06, 0.01, 0)", "conduction_bottom_at": "near k = (0.25, 0.25, 0)", "least_direct_gap_eV": 1.54, "least_direct_gap_at": "near k = (0, 0.2, 0.82)", "band_gap_with_spin_orbit_eV": 0.5}, "structure": {"cell": {"a": 3.802, "c": 28.429}, "sites": [["Cr", "6c", 0, 0, 0.3864], ["Te", "6c", 0, 0, 0.2259], ["Se", "3a", 0, 0, 0]], "relaxed_in": "r²SCAN+rVV10", "starting_structure": "a calculated one from the Alexandria database"}, "ground_state": {"method": "r²SCAN+rVV10", "program": "dft", "energy_above_hull_meV_per_atom": 52, "band_gap_eV": 0.48, "band_gap_with_spin_orbit_eV": 0.26, "magnetic_order": "antiferromagnetic"}, "notes_on_the_results": {"notes": ["The gap with spin–orbit coupling is HSE06's, less the 0.23 eV that the coupling takes from the gap in r²SCAN+rVV10 on this structure."]}, "run_times": {"this_property": ["HSE06 single point with band energies, 2 runs (5 atoms, 100 k-points, bands at 4 k-points, spin-polarised): 43 to 50 s each on 16 vCPUs (AMD EPYC).", "PBEsol+U single point, 6 runs (5 atoms, 25 k-points, spin-polarised): 5 to 9 s each on 4 vCPUs (AMD EPYC), summing to 43 s.", "PBEsol+U search for the lowest filling of the orbitals (5 atoms, 25 k-points, spin-polarised, light settings): 3 s on 4 vCPUs (AMD EPYC).", "Together these used 28 vCPU-minutes."]}}